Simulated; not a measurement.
{"formula": "Sr3CuPtO6", "space_group": "C2/c", "property": "altermagnetism and spin splitting", "method": {"name": "r²SCAN", "program": "dft", "known_error": "Its classing of a given order agreed with a second analysis for all 137 antiferromagnets in our tests, so it is as sure as the calculated order and structure."}, "notes": ["In the calculated order, spins are opposed in half of the Cu–Cu pairs at 5.05 Å and in all at 5.77 Å. The real crystal's pattern can be another.", "The values leave out spin–orbit coupling.", "The remaining notes are on the crystal's structure and ground state.", "r²SCAN can choose the wrong magnetic order, or give one to a crystal that really has none."], "caution": "The crystal's structure or ground state is in some doubt; see the notes after the results.", "structure": {"cell": {"a": 9.346, "b": 9.743, "c": 6.687, "beta": 91.56}, "sites": [["Sr", "4e", 0, 0.1007, 0.25], ["Sr", "8f", 0.1856, 0.4259, 0.3768], ["Cu", "4e", 0, 0.6944, 0.25], ["Pt", "4c", 0.25, 0.25, 0], ["O", "8f", 0.0557, 0.3382, 0.0358], ["O", "8f", 0.146, 0.072, 0.929], ["O", "8f", 0.2091, 0.3133, 0.715]], "relaxed_in": "r²SCAN", "starting_structure": "a measured one from the Crystallography Open Database"}, "values": {"is_altermagnet": false, "largest_spin_moment_within_a_sphere_μB": 0.63}, "ground_state": {"method": "r²SCAN", "program": "dft", "energy_above_hull_meV_per_atom": 0, "magnetic_order": "antiferromagnetic"}, "notes_on_the_results": {"notes": ["It isn't an altermagnet, since a translation takes one spin's atoms to the other's, which makes the two spins' bands the same at every k-point. None of the orders that were searched is one.", "The remaining notes are on the crystal's structure and ground state.", "Without a U, the gap in r²SCAN of a compound with moments on an open d shell can be several times too narrow."]}}